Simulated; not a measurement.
{"material": "amorphous SiO₂/largely crystalline HfO₂ with an oxide layer of 75% Sn and 25% Nd", "family": "dipole layers between amorphous silica and largely crystalline hafnia", "design": {"dopant": "Sn", "codopant": "Nd", "share": 25}, "added_cations_1e14_per_cm2": {"Nd": 1.81, "Sn": 5.44}, "method": "Learned potentials made this structure. NEP89 quenched the two films, and PET-MAD relaxed them, and then, with every mass set to 25 u, melted the middle of the stack at 5000 K, held it at 3200 K for 4.5 ps, cooled it to 1400 K in 9 ps and then to 100 K, and relaxed it. r²SCAN in our DFT code at 500 eV (PAW, Γ point, dipole correction) then relaxed it for up to 12 steps, towards 0.12 eV/Å. Atoms tagged 0 stayed where the potentials put them, and those tagged 2 moved as one body. The undoped stacks' and crystalline oxides' values were calculated beforehand in our DFT code, with the same PAW files. A threshold shift is the vacuum step of a blank, which is the same stack with a layer of HfO₂, less this stack's. The learned potential is poor for open 4f shells, so it melted La in place of Nd, and only the DFT relaxation tells the two apart. There Nd is trivalent, with its 4f electrons held in the core, so their levels are left out of the gap.", "check_against_measurements": "This method missed its check: for six elements, differences between mean shifts were 0.32 V off, where 0.25 was allowed and predicting no change gives 0.44. That supports a large change's direction, and not its size. The other quantities are unchecked. No measured shift was compared for Nd. No measured shift was compared for Sn.", "limits": "There is no silicon channel, gate metal or fixed charge, and the layer was put at the interface by hand. The potentials have no explicit long-range electrostatics. PET-MAD's energies favour large dipoles more than r²SCAN's do, so it probably exaggerates differences between layers. The slab's free faces can set its gap. The melt's height is fixed by an assumed volume for each oxide, which the added thickness mostly repeats.", "note": "This is one small glass. Its step scatters from glass to glass by 0.6 to 1.2 V, depending on the layer, so only the mean of many is a prediction. A state's shares are as our DFT code divides it among the atoms, and another division would give other shares.", "caution": "Some of these results are doubtful; see the notes after them.", "zero_of_the_shifts": "The blank only adds HfO₂ to HfO₂, which should shift nothing, yet its vacuum step lies 0.26 ± 0.05 V from that of the stack with no layer, for an unknown cause. So the zero of these shifts is unsure by about that much, and those from the blank were mostly more negative than the measured ones. This layer's mean shift is negative from the blank and positive from the stack with no layer, so the calculation doesn't show which way it moves a threshold.", "threshold_shift_of_all_cells_V": {"mean": -0.174, "standard_error": 0.07, "cells": 122, "mean_from_the_stack_with_no_layer": 0.072}, "r2SCAN": {"vacuum_step_hafnia_less_silica_eV": -2.311, "slab_gap_eV": 2.011, "highest_filled_state_shares": {"Si": 0.02, "O": 0.95, "Hf": 0.0, "Sn": 0.0, "Nd": 0.03}, "lowest_empty_state_shares": {"Si": 0.01, "O": 0.59, "Hf": 0.06, "Sn": 0.33, "Nd": 0.01}, "threshold_shift_V": 0.528, "largest_force_left_eV_per_angstrom": 0.095, "dopants": {"Nd": {"effective_coordination_number": 5.87, "oxygen_bond_angstrom": 2.447, "share_of_its_oxygens_on_Si": 0.47, "share_of_its_oxygens_on_Hf": 0.47}, "Sn": {"effective_coordination_number": 4.92, "oxygen_bond_angstrom": 2.025, "share_of_its_oxygens_on_Si": 0.3, "share_of_its_oxygens_on_Hf": 0.63}}, "Si_O_Si_bridges": 43, "oxygens_on_one_Si": 10, "O_O_bonds": 0}, "structure_from_the_learned_potentials": {"cell_angstrom": [10.5, 10.5, 30.0], "elements": "Si Si Si O O Si O Si O O O O O Si O Si O Si O O O Si O O Si O O O O O Si Si Si O Si Si O Si O O O O Si O Si O O O O O Si Si O O O Si Si O O O Si O O Si O O O O O O O O O O Hf O Hf Hf Hf O O Hf O O O O O O Hf Hf O Hf Hf O O Hf Hf O O Hf Hf Hf O O O Hf O Hf O Hf Hf O O O O O Hf O O Hf O O O O O O O O O O Hf O O O O O Hf O O Hf O O O Hf O Sn O O Sn Sn O O Sn O O O Sn O O O O Sn Nd Nd O O O", "tags": "01111111100001010101110111110010001100111110011111000000000100001001011121112222112112211221212212122121211122121112112211112121121122212122222111111111111111111111111", "positions_angstrom": [[6.223, 4.49, 6.813], [5.88, 4.065, 9.898], [9.983, 1.844, 10.812], [5.683, 4.118, 14.33], [8.295, 7.307, 12.813], [1.209, 5.583, 11.041], [1.065, 4.912, 9.579], [2.037, 4.735, 13.853], [1.904, 4.669, 12.194], [4.187, 0.811, 6.162], [7.568, 8.087, 6.264], [6.368, 3.982, 8.341], [7.666, 4.291, 6.065], [6.866, 0.022, 12.741], [9.73, 7.758, 7.745], [4.959, 5.539, 14.628], [4.166, 2.169, 8.356], [9.099, 1.788, 13.743], [9.373, 4.705, 7.999], [9.968, 1.962, 12.409], [4.787, 5.871, 16.199], [2.358, 0.637, 11.22], [4.89, 8.663, 6.617], [3.991, 8.35, 15.106], [9.338, 7.212, 11.574], [6.66, 5.466, 10.23], [8.475, 7.192, 10.222], [6.868, 10.322, 11.143], [3.679, 10.112, 8.456], [10.27, 10.38, 7.473], [7.527, 0.156, 9.678], [9.988, 9.17, 8.486], [6.169, 7.696, 7.073], [6.127, 0.39, 8.638], [6.876, 7.022, 10.026], [6.689, 7.541, 12.841], [9.416, 6.224, 5.716], [9.2, 7.764, 6.21], [9.769, 3.364, 10.345], [5.902, 6.596, 13.83], [5.617, 0.826, 13.389], [10.244, 5.898, 11.686], [1.286, 8.498, 10.628], [8.571, 9.499, 9.164], [10.389, 3.931, 9.012], [6.124, 7.66, 11.336], [8.701, 1.211, 10.067], [6.329, 2.784, 10.798], [1.931, 7.022, 10.757], [10.362, 8.485, 11.458], [9.216, 4.729, 6.369], [3.746, 9.859, 6.836], [6.428, 7.874, 8.696], [5.076, 3.48, 6.207], [2.205, 9.547, 6.295], [0.645, 10.102, 6.139], [0.906, 2.618, 6.47], [0.977, 9.071, 9.107], [0.717, 1.18, 5.668], [5.318, 2.82, 16.587], [3.995, 2.358, 6.736], [5.842, 6.102, 6.775], [2.51, 2.918, 6.344], [4.596, 0.791, 9.119], [3.872, 0.997, 10.589], [0.59, 2.769, 8.09], [10.373, 3.712, 5.793], [2.304, 9.537, 11.3], [10.183, 8.895, 5.444], [4.219, 8.458, 20.651], [4.366, 4.27, 10.441], [7.907, 4.887, 16.686], [9.729, 4.732, 22.733], [6.368, 3.718, 19.134], [10.307, 2.261, 16.894], [2.421, 3.243, 14.33], [0.98, 0.597, 23.026], [6.229, 8.506, 24.123], [2.725, 3.259, 24.126], [6.229, 9.98, 22.734], [3.876, 8.902, 17.791], [9.85, 2.496, 20.518], [6.228, 2.007, 22.541], [2.744, 0.666, 18.91], [5.492, 1.101, 18.624], [4.477, 1.962, 24.498], [0.978, 1.968, 24.499], [4.407, 3.352, 20.768], [6.075, 2.117, 20.387], [9.728, 3.261, 24.126], [2.73, 9.982, 22.74], [9.896, 7.33, 20.192], [6.225, 3.258, 24.125], [9.43, 7.568, 15.64], [0.978, 7.216, 24.499], [9.732, 8.51, 24.128], [3.817, 1.827, 17.255], [2.729, 2.01, 22.54], [8.259, 2.028, 16.783], [4.478, 0.596, 23.025], [4.476, 5.844, 23.019], [4.497, 9.928, 19.332], [6.232, 7.256, 22.536], [1.418, 8.386, 19.614], [7.974, 1.963, 24.497], [0.705, 10.204, 19.152], [3.291, 3.283, 18.532], [2.71, 2.234, 20.406], [7.979, 7.213, 24.492], [0.978, 5.849, 23.023], [6.088, 7.435, 20.437], [0.974, 4.41, 24.552], [8.003, 6.555, 20.657], [1.136, 3.351, 20.526], [6.413, 9.125, 19.454], [4.477, 4.404, 24.547], [3.493, 7.327, 16.726], [0.954, 6.183, 20.906], [9.734, 2.012, 22.542], [2.729, 8.508, 24.126], [6.504, 10.05, 16.273], [10.107, 1.507, 18.776], [9.496, 9.225, 19.686], [7.923, 1.31, 20.705], [7.977, 4.405, 24.548], [6.077, 6.232, 18.826], [9.731, 9.982, 22.739], [4.494, 0.789, 20.949], [1.782, 1.805, 16.579], [6.228, 4.729, 22.734], [2.707, 7.074, 20.383], [0.971, 0.742, 20.894], [4.48, 7.211, 24.492], [2.727, 7.259, 22.539], [9.739, 7.262, 22.54], [3.254, 6.184, 18.62], [7.977, 5.844, 23.021], [4.52, 5.987, 20.9], [2.725, 4.732, 22.737], [7.978, 0.594, 23.026], [4.48, 9.652, 24.55], [7.977, 9.654, 24.551], [0.981, 9.658, 24.556], [7.869, 5.189, 18.673], [10.438, 10.126, 17.176], [0.394, 8.874, 15.713], [0.808, 5.424, 14.614], [8.86, 4.003, 19.878], [5.107, 9.938, 14.942], [4.589, 4.727, 19.187], [3.725, 0.779, 15.435], [8.27, 0.411, 13.432], [7.014, 3.335, 15.753], [6.472, 9.058, 13.449], [1.317, 9.876, 14.366], [0.07, 4.151, 17.069], [1.904, 1.3, 14.572], [9.541, 6.468, 18.394], [10.288, 1.65, 14.873], [0.978, 1.198, 10.512], [8.112, 2.974, 14.131], [10.312, 5.926, 16.339], [7.815, 10.456, 17.964], [4.554, 2.99, 12.282], [2.573, 1.315, 12.659], [1.457, 7.337, 16.543], [3.463, 5.559, 13.975]]}, "structure_after_r2SCAN": {"cell_angstrom": [10.5, 10.5, 30.0], "elements": "Si Si Si O O Si O Si O O O O O Si O Si O Si O O O Si O O Si O O O O O Si Si Si O Si Si O Si O O O O Si O Si O O O O O Si Si O O O Si Si O O O Si O O Si O O O O O O O O O O Hf O Hf Hf Hf O O Hf O O O O O O Hf Hf O Hf Hf O O Hf Hf O O Hf Hf Hf O O O Hf O Hf O Hf Hf O O O O O Hf O O Hf O O O O O O O O O O Hf O O O O O Hf O O Hf O O O Hf O Sn O O Sn Sn O O Sn O O O Sn O O O O Sn Nd Nd O O O", "tags": "01111111100001010101110111110010001100111110011111000000000100001001011121112222112112211221212212122121211122121112112211112121121122212122222111111111111111111111111", "positions_angstrom": [[6.223, 4.49, 6.813], [5.871, 4.093, 9.897], [9.971, 1.84, 10.726], [5.557, 4.284, 14.172], [8.281, 7.397, 12.81], [1.192, 5.633, 11.002], [1.052, 4.945, 9.553], [2.023, 4.873, 13.789], [1.898, 4.716, 12.148], [4.187, 0.811, 6.162], [7.568, 8.087, 6.264], [6.368, 3.982, 8.341], [7.666, 4.291, 6.065], [6.839, 0.138, 12.716], [9.73, 7.758, 7.745], [4.868, 5.711, 14.549], [4.166, 2.169, 8.356], [9.032, 1.941, 13.651], [9.373, 4.705, 7.999], [9.916, 1.89, 12.322], [4.662, 6.021, 16.129], [2.343, 0.685, 11.189], [4.89, 8.663, 6.617], [3.937, 8.553, 14.984], [9.327, 7.26, 11.573], [6.651, 5.49, 10.238], [8.468, 7.21, 10.225], [6.934, 10.393, 11.136], [3.679, 10.112, 8.456], [10.27, 10.38, 7.473], [7.536, 0.177, 9.634], [9.988, 9.17, 8.486], [6.169, 7.696, 7.073], [6.127, 0.39, 8.638], [6.868, 7.042, 10.03], [6.679, 7.665, 12.831], [9.416, 6.224, 5.716], [9.2, 7.764, 6.21], [9.794, 3.392, 10.366], [5.88, 6.766, 13.855], [5.562, 0.953, 13.309], [10.239, 5.947, 11.679], [1.28, 8.54, 10.636], [8.571, 9.499, 9.164], [10.389, 3.931, 9.012], [6.122, 7.722, 11.323], [8.697, 1.279, 9.912], [6.296, 2.817, 10.814], [1.927, 7.066, 10.749], [10.354, 8.53, 11.462], [9.216, 4.729, 6.369], [3.746, 9.859, 6.836], [6.428, 7.874, 8.696], [5.076, 3.48, 6.207], [2.205, 9.547, 6.295], [0.645, 10.102, 6.139], [0.906, 2.618, 6.47], [0.977, 9.071, 9.107], [0.717, 1.18, 5.668], [5.257, 3.035, 16.416], [3.995, 2.358, 6.736], [5.842, 6.102, 6.775], [2.51, 2.918, 6.344], [4.596, 0.791, 9.119], [3.871, 1.021, 10.586], [0.59, 2.769, 8.09], [10.373, 3.712, 5.793], [2.282, 9.589, 11.326], [10.183, 8.895, 5.444], [4.088, 8.764, 20.501], [4.346, 4.317, 10.402], [7.77, 5.118, 16.521], [9.586, 5.067, 22.576], [6.231, 4.036, 18.995], [10.203, 2.538, 16.766], [2.496, 3.403, 14.279], [0.837, 0.932, 22.869], [6.086, 8.841, 23.966], [2.582, 3.594, 23.968], [6.086, 10.315, 22.577], [3.777, 9.105, 17.676], [9.715, 2.796, 20.352], [6.085, 2.342, 22.384], [2.632, 0.925, 18.765], [5.405, 1.391, 18.492], [4.334, 2.298, 24.341], [0.836, 2.303, 24.342], [4.256, 3.667, 20.621], [5.933, 2.432, 20.235], [9.586, 3.596, 23.969], [2.587, 10.317, 22.583], [9.76, 7.636, 20.033], [6.083, 3.593, 23.968], [9.35, 7.731, 15.446], [0.836, 7.551, 24.342], [9.589, 8.845, 23.97], [3.748, 2.1, 17.11], [2.586, 2.345, 22.383], [8.165, 2.271, 16.629], [4.335, 0.931, 22.868], [4.333, 6.179, 22.862], [4.388, 10.206, 19.174], [6.089, 7.591, 22.379], [1.279, 8.672, 19.432], [7.832, 2.298, 24.34], [0.585, 10.49, 18.994], [3.183, 3.556, 18.377], [2.576, 2.525, 20.24], [7.837, 7.548, 24.335], [0.835, 6.184, 22.866], [5.966, 7.734, 20.279], [0.832, 4.745, 24.395], [7.872, 6.855, 20.513], [0.997, 3.637, 20.35], [6.308, 9.432, 19.336], [4.334, 4.739, 24.39], [3.395, 7.546, 16.575], [0.82, 6.504, 20.759], [9.592, 2.347, 22.385], [2.586, 8.843, 23.968], [6.42, 10.233, 16.261], [9.946, 1.761, 18.626], [9.36, 9.533, 19.54], [7.773, 1.599, 20.525], [7.834, 4.74, 24.391], [5.951, 6.543, 18.664], [9.588, 10.317, 22.582], [4.359, 1.104, 20.792], [1.676, 2.052, 16.484], [6.085, 5.064, 22.576], [2.571, 7.385, 20.224], [0.84, 1.042, 20.734], [4.337, 7.546, 24.335], [2.584, 7.594, 22.382], [9.596, 7.597, 22.382], [3.093, 6.439, 18.486], [7.834, 6.179, 22.864], [4.39, 6.298, 20.743], [2.582, 5.067, 22.58], [7.835, 0.929, 22.869], [4.338, 9.988, 24.393], [7.834, 9.989, 24.394], [0.838, 9.993, 24.398], [7.739, 5.487, 18.485], [10.264, 10.36, 17.044], [0.234, 9.102, 15.593], [0.759, 5.496, 14.554], [8.708, 4.28, 19.694], [5.072, 10.124, 14.896], [4.453, 5.026, 19.031], [3.64, 0.933, 15.38], [8.182, 0.552, 13.515], [6.945, 3.55, 15.563], [6.454, 9.186, 13.428], [1.201, 10.103, 14.291], [-0.059, 4.421, 17.058], [1.839, 1.495, 14.496], [9.407, 6.765, 18.24], [10.237, 1.929, 14.771], [0.972, 1.208, 10.444], [8.057, 3.171, 13.948], [10.264, 6.15, 16.21], [7.715, 10.799, 17.949], [4.476, 3.046, 12.226], [2.53, 1.45, 12.595], [1.35, 7.577, 16.405], [3.371, 5.805, 13.912]]}, "notes_on_the_results": {"known_limit": "Where our DFT code holds a lanthanide's 4f shell in the core, it uses pslibrary's PAW files with an added f projector. That projector was set by agreement with VASP, so a repeat in VASP isn't wholly independent. "}, "run_times": ["melt and quench of 2 cells with the learned potential PET-MAD, 64 runs (167 atoms): 2,183 to 5,127 s each on 4 vCPUs (AMD EPYC, Intel Xeon).", "r²SCAN relaxation in our DFT code, 128 runs (167 atoms): 126 to 1,354 s each on 16 vCPUs (AMD EPYC, Intel Xeon).", "HSE06 single point in our DFT code, 3 runs (167 atoms): 932 to 1,155 s each on 16 vCPUs (Intel Xeon)."]}